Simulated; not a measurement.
{"formula": "CaFe2As2", "space_group": "I4/mmm", "property": "surface energy and work function", "of": {"face": "(1 0 1)", "termination": "As, with Fe at 0.43 Å beneath it as cut"}, "method": {"name": "r²SCAN on a slab", "program": "dft", "known_error": "In our r²SCAN tests on four faces of Fe and Ni, work functions were 0.25 to 1.0 eV too low, and Fe's mean surface energy matched measurement; other magnets' are untested."}, "notes": ["The slab was started in the crystal's magnetic order, and no other was tried at the face.", "The surface stress is rough: in our test on one face of a metal, it went from 0.8 to 1.9 N/m with the mesh and the thickness.", "The moments are sizes, for each element's outermost atoms, however deep those lie. Each is within a sphere whose radius is about 0.4 of its atom's shortest bond, so a change in that bond at the face changes the value by that alone.", "The cut breaks 16.0 Ca–As (3.15 to 3.25 Å), 8.0 Fe–As (2.42 Å) and 8.0 Fe–Fe (2.70 to 2.81 Å) bonds per nm², for the two new faces together.", "The slab is bare and stoichiometric. A learned potential (PET-OMat) chose its cut and starting positions, from which r²SCAN relaxed it. A reconstruction may have been missed, and no other thickness was tried.", "The remaining notes are on the crystal's structure and ground state.", "r²SCAN puts the magnetic metals Cr, Fe and Co too low in energy beside many of their compounds, so one that has been made can seem unstable, most of all where that element is among its competing phases.", "In square sheets of Fe in tetrahedra, r²SCAN gives moments that are too large, and often a gap. Real crystals with such sheets are mostly metals, with smaller moments or, as in FeSe and LiFeAs, no magnetic order.", "r²SCAN can give a metal moments that are too large, or that the real one lacks, and can choose the wrong order."], "caution": "The crystal's structure or ground state is in some doubt; see the notes after the results.", "values": {"surface_energy_J_per_m2": 0.92, "work_function_eV": 4.65, "tensile_surface_stress_averaged_over_directions_N_per_m": 0.2, "outer_atoms_move_out_from_slab_middle_A": {"As": 0.07}, "moment_within_spheres_of_topmost_atoms_μB": {"Fe": 2.89}, "their_moment_within_spheres_in_the_crystal_μB": {"Fe": 2.8}}, "measured": ["Measured on CaFe2As2 (122-type iron arsenide, I4/mmm): work function 2.7 eV ((001) face, photoemission spectroscopy)."], "structure": {"cell": {"a": 3.896, "c": 12.245}, "sites": [["Ca", "2a", 0, 0, 0], ["Fe", "4d", 0, 0.5, 0.25], ["As", "4e", 0, 0, 0.3672]], "relaxed_in": "r²SCAN", "starting_structure": "a calculated one from the Materials Project", "slab": {"atoms": 30, "thickness_A": 11.1, "surface_cell": {"a": 6.74, "b": 7.79, "gamma": 72.5}}}, "ground_state": {"method": "r²SCAN", "program": "dft", "energy_above_hull_meV_per_atom": 7, "magnetic_order": "antiferromagnetic"}, "notes_on_the_results": {"notes": ["The remaining notes are on the crystal's structure and ground state.", "In its magnetic order, a distortion strains the crystal by up to 2.1%, which is averaged out in the structure that is given."]}, "run_times": {"this_property": ["The learned potential PET-OMat, first guess at the structure, which DFT may not use (10 atoms): 10 s on 4 vCPUs (AMD EPYC).", "The learned potential PET-OMat, screening and relaxations of candidate slabs, 4 runs: from 8 s (at most 97 atoms) to 3.4 min (at most 96 atoms, 12 faces) on 16 vCPUs (AMD EPYC), summing to 5.4 min.", "r²SCAN relaxation in a fixed cell, 5 runs (spin-polarised, cell with vacuum): from 70 s (30 atoms, 49 k-points, 5 steps) to 25 min (60 atoms, 18 k-points, 16 steps) on 16 vCPUs (AMD EPYC), summing to 33 min.", "r²SCAN single point, 9 runs (spin-polarised): from 48 s (10 atoms, 1,210 k-points) to 9.0 min (60 atoms, 36 k-points, cell with vacuum) on 16 vCPUs (AMD EPYC), summing to 25 min.", "Together these used 17 vCPU-hours.", "These runs were for 5 cuts of its faces together."]}}